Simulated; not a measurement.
{"formula": "TmPt2", "space_group": "Fd-3m", "property": "relaxed structure and ground state", "method": {"name": "B3LYP", "program": "our DFT code", "in_general": "The crystal is relaxed with density functional theory in our DFT code, a plane-wave PAW code, using B3LYP, a hybrid functional that was fitted to molecules, with a fifth of exact exchange, with spin. DFT starts from a learned potential's guess (PET-MAD or PET-OMat) where that lies near the starting structure, and from the starting structure too where the guess goes far. A few collinear magnetic orders are tried wherever a moment survives, and the relaxation keeps the starting symmetry unless such an order lowers it. All this is at 0 K, for perfectly ordered crystals, without zero-point energy, spin–orbit coupling, a Hubbard U or long-range dispersion forces. Here r²SCAN relaxes each crystal first and searches its magnetic orders. B3LYP then relaxes it again on a coarser k-mesh, and its energy is corrected to the usual mesh by the change that r²SCAN shows between the two. In HSE06, where we tested it, that leaves an error of about 2 meV per atom in an insulator, and up to 20 in a metal. Where both functionals give a crystal no moments and a gap of over 0.15 eV, and r²SCAN shows that the coarser mesh displaces its structure, that is corrected in the same way.", "caveats": ["Holding 4f in the core can leave false steps in formation energy against La and Lu, which keep it in the valence. We haven't measured them in B3LYP. A frozen 4f shell overstates the lanthanides' contraction. In our r²SCAN tests against measured cells, insulators' volumes were typically 2% too large with Pr or Nd and 1 to 2% too small with Dy to Tm, against 0.5% too large with Y, La or Lu.", "Our PAW files hold the 4f electrons of Tm in the core, as those of a trivalent ion, so its 4f moments and levels are left out unless a method treats that shell by name."]}, "notes": ["Tm is calculated as trivalent, with its 4f electrons held in the core, so their moment and levels are left out. Its PAW file is pslibrary's, regenerated by Quantum ESPRESSO 7.5's atomic code with an added f projector that was set by agreement with VASP.", "Holding 4f in the core can leave false steps in formation energy against La and Lu, which keep it in the valence. We haven't measured them in B3LYP. A frozen 4f shell overstates the lanthanides' contraction. In our r²SCAN tests against measured cells, insulators' volumes were typically 2% too large with Pr or Nd and 1 to 2% too small with Dy to Tm, against 0.5% too large with Y, La or Lu.", "B3LYP began from r²SCAN's result, and ran on a coarser k-mesh. Its energy is corrected to the usual mesh by the change that r²SCAN shows between the two, which in a metal leaves it uncertain by 5 to 20 meV per atom."], "structure": {"origin_choice": 2, "cell": {"a": 7.698}, "sites": [["Tm", "8a", 0.125, 0.125, 0.125], ["Pt", "16d", 0.5, 0.5, 0.5]], "relaxed_in": "B3LYP", "starting_structure": "a measured one from the Crystallography Open Database", "before_relaxation": {"space_group": "Fd-3m", "origin_choice": 2, "cell": {"a": 7.556}, "sites": [["Tm", "8a", 0.125, 0.125, 0.125], ["Pt", "16d", 0.5, 0.5, 0.5]]}}, "values": {"volume_Å3_per_atom": 19.01, "density_g_per_cm3": 16.28, "formation_energy_eV_per_atom": -1.262, "band_gap_eV": 0.0, "magnetic_order_without_4f_moments": "ferromagnetic", "net_spin_moment_without_4f_moments_μB_per_formula_unit": 0.26, "largest_atomic_spin_moment_without_4f_moments_μB": 0.07}, "measured": ["Measured at an unlisted temperature: a = 7.556 Å (Moriarty et al., Acta Crystallographica 21, 840, 1966; COD 2310232). The relaxed volume is 5.7% larger."], "notes_on_the_results": {"notes": ["Relaxed TmPt₂: space group Fd-3m, 6 atoms in the primitive cell, 19.01 Å³ per atom, 16.28 g/cm³", "Neighbours: Tm has 12 Pt at 3.19 Å and 4 Tm at 3.33 Å. Pt has 6 Pt at 2.72 Å and 6 Tm at 3.19 Å [icosahedron].", "Formation energy: −1.262 eV per atom, from hcp Tm (space group P6_3/mmc, with weak ferrimagnetic 5d moments in B3LYP) and fcc Pt (space group Fm-3m, ferromagnetic in the lowest state that our search found in B3LYP, unlike the real metal).", "Magnetism: ferromagnetic, with a net moment of 0.26 μB per formula unit (μ₀M = 0.052 T). The moments within atomic spheres, whose radii are about 0.4 of each atom's shortest bond and so grow with it, are Tm 0.07, Pt 0.03 μB. Tm's 4f moment is left out, since its 4f electrons are held in the core. r²SCAN gives smaller moments or none. These came from a start with parallel high spins in B3LYP, which ended 1 meV per atom below its run from r²SCAN's state, before any atom moved. Opposed spins of that size weren't tried, so they may lie lower.", "r²SCAN had relaxed the crystal to 18.18 Å³ per atom.", "Band gap (B3LYP): none, so it is a metal."]}, "run_times": {"this_calculation": ["Our DFT code, r²SCAN single point, 17 runs: from 7 s (6 atoms, 7×7×7 k-mesh, light settings) to 34 s (12 atoms, 256 k-points, spin-polarised, light settings) on 4 vCPUs (Intel Xeon), summing to 4.5 min.", "Our DFT code, r²SCAN single point (12 atoms, 216 k-points, spin-polarised, light settings): 13 s on 16 vCPUs (Intel Xeon).", "Our DFT code, r²SCAN relaxation (6 atoms, 7×7×7 k-mesh, 5 steps): 11 s on 4 vCPUs (Intel Xeon).", "Our DFT code, B3LYP single point, 3 runs (6 atoms, 5×5×5 k-mesh): from 29 s to 89 s (both of those: spin-polarised) on 16 vCPUs, summing to 2.6 min.", "Our DFT code, B3LYP relaxation, 2 runs (6 atoms, 5×5×5 k-mesh, 5 steps): 98 s and 6.3 min (spin-polarised) on 16 vCPUs (Intel Xeon).", "Together these used 3.2 vCPU-hours."]}}